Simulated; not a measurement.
{"material": "amorphous GeO₂", "defect": "interstitial Cu", "method": "These results are calculated by density functional theory, in the hybrid HSE06 unless a key names another functional. The film is modelled by 6 periodic cells, with no surface, which were chosen from 11 for a low energy and a wide gap. First the learned potential PET-MAD-S 1.6 quenched them from the melt at about 60 K/ps, with springs to keep hot anions from pairing. r²SCAN then aged each by keeping whichever of over 100 local disturbances lowered it, and r²SCAN+rVV10 relaxed it to zero stress. Plain r²SCAN then relaxed its atoms once more. Each site is a random hollow of a cell. The film only relaxes about the defect, and isn't melted or annealed with it, so an impurity that was there during growth may be bonded otherwise. The search can move the defect by a bond or more, and to another place at each charge. Our plane-wave PAW DFT code relaxed each charge at fixed volume and spin, first in r²SCAN (500 eV) from distorted starts and from the neighbouring charges' structures, and then in HSE06 (450 eV) from the best of those, at the k-point (¼, ¼, ¼), with Γ too for the band edges. Spin–orbit coupling and zero-point motion are left out. Charged cells have Kumagai and Oba's correction, and vertical levels that of Gake et al., both in our own code, with the film's dielectric constants from perturbation theory in r²SCAN, at Γ in one to three of its cells. A carrier that is trapped away from the defect gets a point charge of its own, even in a neutral cell. Where such a neutral has one pair and no spin, the defect's point charge is shifted by the dipole of the ions' moves. With a distant carrier the correction is rough, and can be off by more than the error stated below.", "known_error": "In our tests, mostly on vacancies, H and main-group guests in oxides and nitrides, a site's thermodynamic level in HSE06 moved by 0.05 eV in VASP at the same structures (root mean square), by 0.2 in a cell four times as large, and by 0.2 with 60% more starts, which moved a mean of six sites by 0.1. Most hardly moved, and a few by 1 eV or more. Those starts moved HSE06's vertical levels by 0.4 eV, and formation energies in both HSE06 and r²SCAN by 0.2, apart from two sites in Si₃N₄. Where we compared them, HSE06's gaps of such cells lay from about 1.5 eV under measured ones (SiO₂ and AlN) to about 1 over (Nb₂O₅), so whether a level near an edge is in a real film's gap isn't settled.", "check_against_measurements": "In HSE06, eleven vertical levels in amorphous oxides were 0.9 eV from measured absorption, photoemission and detrapping energies (root mean square), which misses our bar of 0.6, though an absorption also has the attraction that these leave out. The error in a change was 1.2 eV, against 2.1 for predicting none. HSE06's thermodynamic levels in two silicate glasses failed against redox potentials in melts: under 80% of pairs were in order, and changes were worse than predicting none. A melt compensates each charge and these cells don't, and the errors follow the defect's charge, by about 1 eV for each unit.", "definitions": "A level is the Fermi level at which two relaxed charges are equal in energy, whatever barrier lies between them. A vertical level keeps the atoms of its first charge, and has no attraction between electron and hole. Each method's edges are its own highest filled and lowest empty levels of the same cell with nothing added. They can be tail states, and they and the film's own traps can lie on the miscoordinated atoms that a fast quench leaves. U is the level at which a charge gains an electron less that at which it loses one. It is given only at sites where every carrier is on or beside the defect, and the spin on the Cu changes in both steps with no bond between anions made or broken, so its mean needn't be the difference of the mean levels. A carrier counts as spread if under about half of it lies in a sphere of 15 atoms' volume. So small a cell can't hold a shallow, hydrogen-like state. A state with no unpaired electron is spin-restricted. Some vertical levels' final states were also tried with two unpaired electrons, of parallel or opposed spins, and the lowest that is on or beside the defect counts. Each method has its own state of each charge, which is the lowest that it found before any correction, except that one with a spread carrier has to be 0.7 eV lower to count, and one with a carrier trapped elsewhere 0.5 eV. Charges that weren't tried can be lower, as the film itself can trap further carriers. A bond is any contact within 0.45 Å of the covalent radii's sum that no third atom bridges at over 80°. But two cations, or two anions, that have two N or O neighbours in common count as bonded only if they share a filled orbital near the gap. Formation energies have the Fermi level at the method's own valence edge, and exchange atoms with fcc Cu. They leave out what the glass itself gained, where undoing the defect shows a gain. If the Cu held all the change, its formal valence would be the charge. An atom's spin or share is that in its Voronoi cell. Where a state lists contacts between the film's cations, two that have an N or O neighbour in common appear only if they share a filled orbital near the gap. A real bond can be missing from that list.", "charges_tried": ["+2", "+1", "0", "−1"], "charges_left_out_as_too_large_for_the_cell": ["+3"], "site": "2 of 6", "place_angstrom": [0.73, 6.78, 11.13], "the_host_cells_atoms_by_number_of_bonds_in_r2scan": {"Ge": {"4": 36}, "O": {"2": 72}}, "structure_before_relaxing_made_from_the_r2scan_host": {"lattice_angstrom": [[11.994, -0.055, -0.457], [-0.064, 13.009, -0.021], [-0.457, 0.013, 11.754]], "positions_angstrom": {"Ge1": [7.3, 2.34, 7.74], "Ge2": [1.09, 11.44, 0.11], "Ge3": [5.47, 3.15, 1.85], "Ge4": [3.83, 7.28, 7.82], "Ge5": [9.53, 8.63, 2.75], "Ge6": [8.11, 8.25, 7.25], "Ge7": [3.83, 7.45, 4.79], "Ge8": [6.72, 4.62, 4.1], "Ge9": [0.98, 6.2, 7.11], "Ge10": [3.81, 0.71, 3.23], "Ge11": [1.48, 1.6, 10.77], "Ge12": [1.47, 12.85, 5.11], "Ge13": [7.43, 9.04, 10.18], "Ge14": [3.12, 9.73, 11.31], "Ge15": [3.67, 4.79, 3.41], "Ge16": [11.74, 3.31, 0.39], "Ge17": [9.01, 2.86, 5.45], "Ge18": [10.55, 12.72, -0.31], "Ge19": [7.4, 6.18, 11.47], "Ge20": [8.37, 11.04, 0.94], "Ge21": [4.8, 7.33, 10.65], "Ge22": [1.98, 1.33, 7.74], "Ge23": [4.63, 1.23, 11.28], "Ge24": [10.37, 5.74, 1.64], "Ge25": [10.98, 8.35, 5.73], "Ge26": [3.99, 10.48, 8.29], "Ge27": [5.05, 0.28, 8.36], "Ge28": [9.55, 2.2, 9.81], "Ge29": [11.16, 3.31, 3.51], "Ge30": [7.72, 5.34, 8.5], "Ge31": [1.89, 3.65, 5.6], "Ge32": [5.19, 11.58, 1.57], "Ge33": [1.78, 9.92, 6.02], "Ge34": [0.87, 13.34, 2.28], "Ge35": [10.55, 4.41, 7.74], "Ge36": [6.94, 7.78, 4.35], "O37": [7.86, 2.24, 9.4], "O38": [2.5, 1.13, 2.12], "O39": [5.7, 6.48, 11.89], "O40": [-1.41, 2.97, 9.07], "O41": [10.24, 8.97, 4.3], "O42": [6.8, 4.12, 2.42], "O43": [7.4, 3.29, 4.96], "O44": [4.49, 12.12, 3.08], "O45": [7.03, 4.07, 7.52], "O46": [4.67, 12.85, 0.51], "O47": [6.0, 2.44, 0.37], "O48": [1.86, 9.96, -0.32], "O49": [9.89, 4.22, 6.12], "O50": [8.22, 7.65, 10.91], "O51": [9.85, 2.27, 4.05], "O52": [0.22, 9.52, 6.7], "O53": [3.33, 0.41, 8.34], "O54": [7.82, 8.27, 2.91], "O55": [1.02, 1.81, 9.09], "O56": [7.39, 8.74, 5.74], "O57": [11.37, 11.22, -0.68], "O58": [2.59, 8.61, 5.21], "O59": [0.21, 3.27, 5.37], "O60": [2.58, 3.56, 4.01], "O61": [3.15, 2.06, 10.89], "O62": [9.46, 5.46, 8.6], "O63": [4.46, 10.11, 1.01], "O64": [5.26, 8.08, 3.99], "O65": [5.27, 11.62, 7.91], "O66": [11.98, 2.78, 2.06], "O67": [4.09, 4.27, 1.8], "O68": [0.99, 0.32, 6.7], "O69": [3.06, 6.42, 3.59], "O70": [5.6, 0.65, 9.97], "O71": [11.61, 5.08, 0.57], "O72": [0.65, 2.89, 11.63], "O73": [2.58, 10.77, 7.31], "O74": [4.51, 8.89, 7.85], "O75": [4.41, 6.71, 6.28], "O76": [2.59, 2.71, 6.87], "O77": [0.31, 13.44, 3.92], "O78": [5.04, 4.74, 4.51], "O79": [6.9, 11.31, 1.81], "O80": [9.74, 2.93, 11.39], "O81": [2.06, 7.32, 7.94], "O82": [3.62, 10.73, 9.97], "O83": [7.93, 9.41, 8.55], "O84": [9.83, 8.08, 7.01], "O85": [5.72, 8.79, 10.31], "O86": [9.55, 10.11, 1.82], "O87": [4.5, 6.4, 9.18], "O88": [2.08, 5.3, 6.12], "O89": [3.26, 7.99, 11.12], "O90": [7.21, 6.86, 7.81], "O91": [7.19, 5.08, 10.13], "O92": [11.65, 13.74, 0.64], "O93": [10.46, 4.89, 3.18], "O94": [1.53, 11.14, 4.8], "O95": [1.25, 11.67, 1.85], "O96": [-2.0, 0.58, 10.39], "O97": [11.81, 6.82, 5.54], "O98": [8.61, 1.74, 6.73], "O99": [5.07, 1.9, 3.04], "O100": [8.75, 5.49, 1.02], "O101": [12.15, 5.08, 7.77], "O102": [1.73, 12.87, -0.7], "O103": [9.11, 12.6, 0.67], "O104": [3.1, 0.61, 4.83], "O105": [7.48, 6.12, 4.56], "O106": [7.74, 10.5, 11.05], "O107": [5.89, 1.41, 7.34], "O108": [10.54, 7.45, 1.95], "Cu109": [0.73, 6.78, 11.13]}}, "gap_in_hse06_ev": 5.3, "gap_in_r2scan_ev": 4.03, "levels": [{"charges": "+2/+1", "above_valence_edge_in_hse06_ev": 1.14, "below_conduction_edge_in_hse06_ev": 4.17, "above_valence_edge_in_r2scan_ev": 0.35}, {"charges": "+1/0", "above_valence_edge_in_hse06_ev": 4.47, "below_conduction_edge_in_hse06_ev": 0.83, "above_valence_edge_in_r2scan_ev": 3.31}, {"charges": "0/−1", "above_valence_edge_in_hse06_ev": 4.13, "below_conduction_edge_in_hse06_ev": 1.17, "above_valence_edge_in_r2scan_ev": 3.23}, {"charges": "+1/−1", "above_valence_edge_in_hse06_ev": 4.3, "below_conduction_edge_in_hse06_ev": 1.0, "above_valence_edge_in_r2scan_ev": 3.27}], "vertical_levels": [{"from_charge": "+2", "to_charge": "+1", "above_valence_edge_in_hse06_ev": 2.39, "below_conduction_edge_in_hse06_ev": 2.91}, {"from_charge": "0", "to_charge": "+1", "above_valence_edge_in_hse06_ev": 0.39, "below_conduction_edge_in_hse06_ev": 4.91}, {"from_charge": "0", "to_charge": "−1", "above_valence_edge_in_hse06_ev": 5.7, "below_conduction_edge_in_hse06_ev": -0.39, "notes_on_hse06": ["Here it lies within the conduction band."]}, {"from_charge": "−1", "to_charge": "0", "above_valence_edge_in_hse06_ev": 2.22, "below_conduction_edge_in_hse06_ev": 3.08}], "u_by_charge_in_hse06_ev": {"+1": 3.33, "0": -0.34}, "states_in_hse06": [{"charge": "+2", "unpaired_electrons": 1, "carriers": "on or beside the defect", "lowest_of_the_charges_tried_at_fermi_levels": "below 1.14 eV", "formation_energy_in_r2scan_ev": -1.45, "correction_included_in_hse06_ev": 1.47, "bonds_of_the_added_Cu": "O at 1.93, O at 1.95, O at 1.97 Å", "atoms_with_most_spin": [{"atom": "Cu109", "spin": 0.77}], "other_minima": [{"uncorrected_energy_over_this_in_hse06_ev": 0.13, "unpaired_electrons": 1}], "unpaired_electrons_tried_in_either_method": [1], "starts": {"HSE06": 2, "r²SCAN": 16}, "largest_force_ev_per_angstrom": 0.024, "relaxed_positions_of_atoms_that_moved_over_0.15_angstrom": {"Ge2": [1.1, 11.4, -0.25], "Ge14": [3.34, 9.81, 11.33], "Ge26": [4.14, 10.42, 8.37], "Ge33": [1.8, 9.85, 6.24], "Ge34": [1.03, 12.92, 2.17], "O38": [2.52, 0.92, 2.08], "O48": [2.02, 9.99, -0.9], "O53": [3.24, 0.38, 8.17], "O55": [1.05, 1.96, 9.04], "O57": [11.39, 11.12, -0.91], "O58": [2.57, 8.53, 5.44], "O60": [2.57, 3.72, 3.99], "O65": [5.13, 11.65, 7.7], "O66": [11.91, 2.65, 2.08], "O68": [0.95, 0.47, 6.6], "O73": [2.38, 10.17, 7.94], "O77": [0.48, 12.78, 3.82], "O80": [9.74, 2.78, 11.47], "O81": [2.03, 7.39, 8.08], "O82": [4.03, 10.78, 10.07], "O88": [2.05, 5.37, 6.25], "O89": [3.25, 8.08, 10.98], "O91": [7.05, 5.15, 10.13], "O92": [11.78, 13.43, 0.63], "O94": [2.22, 11.23, 5.34], "O95": [1.5, 11.37, 1.45], "O101": [12.05, 5.24, 7.91], "O102": [1.72, 12.85, -0.99], "O104": [3.1, 0.79, 4.8], "Cu109": [1.66, 8.88, 9.26]}}, {"charge": "+1", "unpaired_electrons": 0, "carriers": "on or beside the defect", "lowest_of_the_charges_tried_at_fermi_levels": "above 1.14 eV and below 4.30 eV", "formation_energy_in_r2scan_ev": -1.1, "correction_included_in_hse06_ev": 0.42, "bonds_of_the_added_Cu": "O at 1.98, O at 1.99 Å", "unpaired_electrons_tried_in_either_method": [0, 2], "starts": {"HSE06": 1, "r²SCAN": 18}, "largest_force_ev_per_angstrom": 0.017, "relaxed_positions_of_atoms_that_moved_over_0.15_angstrom": {"Ge16": [11.88, 3.33, 0.46], "O58": [2.48, 8.59, 5.04], "O64": [5.18, 7.96, 3.89], "O69": [2.97, 6.31, 3.46], "O71": [11.85, 5.17, 0.86], "O72": [0.78, 2.92, 11.72], "O80": [9.89, 3.16, 11.39], "O88": [1.96, 5.34, 6.0], "O96": [-1.99, 0.71, 10.48], "O100": [8.85, 5.48, 0.87], "Cu109": [0.92, 6.03, 14.07]}}, {"charge": "0", "unpaired_electrons": 1, "carriers": "on or beside the defect", "formation_energy_in_r2scan_ev": 2.21, "bonds_of_the_added_Cu": "O at 1.88, O at 1.98, O at 2.02, O at 2.05 Å", "shortest_new_or_shortened_unbridged_contacts_between_the_films_cations": ["Ge16–Ge24 at 2.44 Å"], "atoms_with_most_spin": [{"atom": "Cu109", "spin": 0.73}], "other_minima": [{"uncorrected_energy_over_this_in_hse06_ev": 0.28, "unpaired_electrons": 1}], "unpaired_electrons_tried_in_either_method": [1], "starts": {"HSE06": 3, "r²SCAN": 16}, "largest_force_ev_per_angstrom": 0.046, "relaxed_positions_of_atoms_that_moved_over_0.15_angstrom": {"Ge1": [7.52, 2.21, 7.85], "Ge3": [5.58, 3.05, 1.98], "Ge10": [4.03, 0.68, 3.33], "Ge11": [1.59, 1.04, 10.72], "Ge12": [1.62, 12.95, 5.02], "Ge13": [7.31, 8.94, 10.17], "Ge14": [2.97, 9.52, 11.38], "Ge16": [11.77, 4.15, 0.54], "Ge18": [10.51, 12.76, -0.07], "Ge21": [4.7, 7.19, 10.63], "Ge23": [4.74, 1.14, 11.32], "Ge28": [9.87, 2.33, 9.9], "Ge32": [5.18, 11.42, 1.55], "Ge34": [0.98, 13.64, 2.04], "O37": [8.17, 2.18, 9.47], "O38": [2.83, 1.32, 2.2], "O39": [5.61, 6.34, 11.85], "O40": [-1.22, 2.93, 8.97], "O45": [7.14, 3.92, 7.61], "O46": [4.9, 12.63, 0.34], "O48": [1.73, 9.71, -0.04], "O53": [3.45, 0.51, 8.28], "O55": [1.12, 1.66, 9.17], "O57": [11.32, 11.25, -0.49], "O61": [3.16, 1.79, 11.01], "O65": [5.26, 11.54, 8.17], "O66": [11.94, 3.06, 1.99], "O67": [4.04, 4.03, 1.91], "O70": [5.7, 0.82, 9.94], "O71": [13.4, 4.39, 0.07], "O72": [0.75, 1.67, 12.15], "O73": [2.68, 10.83, 7.19], "O76": [2.51, 2.82, 6.93], "O77": [0.72, 13.78, 3.8], "O79": [6.86, 11.11, 1.86], "O80": [10.1, 3.42, 11.23], "O82": [3.34, 10.44, 9.95], "O85": [5.6, 8.65, 10.28], "O89": [3.17, 7.79, 11.2], "O90": [7.31, 6.73, 7.73], "O92": [11.23, 13.49, 1.31], "O93": [10.32, 4.93, 3.26], "O95": [1.54, 12.0, 1.64], "O96": [-1.65, 0.75, 10.71], "O99": [5.36, 1.8, 3.18], "O102": [1.8, 12.32, -1.11], "O103": [8.86, 12.56, 0.46], "O104": [3.35, 0.54, 4.93], "O106": [7.55, 10.38, 11.06], "O107": [6.18, 1.21, 7.37], "Cu109": [1.98, 3.02, 12.91]}}, {"charge": "−1", "unpaired_electrons": 0, "carriers": "on or beside the defect", "lowest_of_the_charges_tried_at_fermi_levels": "above 4.30 eV", "formation_energy_in_r2scan_ev": 5.44, "correction_included_in_hse06_ev": 0.11, "bonds_of_the_added_Cu": "O at 1.84, Ge at 2.21 Å", "unpaired_electrons_tried_in_either_method": [0], "starts": {"HSE06": 2, "r²SCAN": 15}, "largest_force_ev_per_angstrom": 0.032, "relaxed_positions_of_atoms_that_moved_over_0.15_angstrom": {"Ge3": [5.53, 2.95, 1.85], "Ge7": [3.75, 8.26, 4.94], "Ge8": [6.44, 4.77, 3.93], "Ge9": [0.96, 6.08, 6.9], "Ge12": [1.35, 13.02, 5.19], "Ge14": [3.2, 9.73, 11.46], "Ge15": [3.32, 4.67, 2.93], "Ge17": [8.77, 3.01, 5.25], "Ge22": [1.95, 1.53, 7.8], "Ge23": [4.71, 1.08, 11.33], "Ge26": [3.73, 10.57, 8.5], "Ge28": [9.64, 2.13, 9.65], "Ge31": [1.92, 3.63, 5.42], "Ge33": [1.72, 10.22, 6.36], "Ge35": [10.54, 4.32, 7.53], "Ge36": [6.85, 7.94, 4.32], "O37": [7.95, 2.06, 9.26], "O40": [-1.45, 2.81, 8.76], "O43": [7.16, 3.53, 4.93], "O47": [6.19, 2.15, 0.45], "O49": [9.77, 4.28, 5.97], "O51": [9.68, 2.48, 3.87], "O52": [0.3, 9.34, 6.82], "O53": [3.3, 0.59, 8.32], "O54": [7.84, 8.43, 2.96], "O55": [1.08, 1.93, 9.23], "O58": [3.32, 9.66, 5.95], "O60": [2.74, 3.25, 3.96], "O61": [3.27, 1.97, 10.95], "O62": [9.53, 5.33, 8.53], "O63": [4.52, 10.03, 1.18], "O64": [5.22, 8.44, 3.99], "O65": [5.03, 11.59, 7.89], "O66": [11.85, 2.88, 1.98], "O67": [4.05, 3.8, 1.55], "O68": [0.9, 0.6, 6.75], "O69": [2.29, 8.11, 4.08], "O72": [0.76, 2.92, 11.74], "O73": [2.15, 10.98, 7.88], "O74": [4.09, 8.89, 8.43], "O75": [4.3, 7.12, 6.22], "O76": [2.51, 2.9, 6.89], "O78": [4.75, 5.0, 4.05], "O80": [9.87, 3.0, 11.15], "O81": [1.95, 7.12, 7.88], "O82": [3.71, 10.85, 10.23], "O88": [2.05, 5.33, 5.78], "O93": [10.54, 5.06, 3.14], "O94": [1.18, 11.31, 5.12], "O98": [8.47, 1.79, 6.46], "O99": [5.19, 1.75, 3.12], "O101": [12.16, 4.9, 7.51], "O105": [7.25, 6.24, 4.4], "Cu109": [1.81, 6.62, 14.79]}}]}